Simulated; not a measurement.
{"formula": "HfZrO4", "space_group": "I4_1/a", "property": "surface energy and band edges", "of": {"face": "(1 1 4)", "termination": "half a plane of O, with half a plane of O at 0.60 Å and HfZr at 0.83 Å beneath it as cut"}, "method": {"name": "r²SCAN on a slab, with HSE06 for the band edges that are marked so", "program": "dft", "known_error": "In our tests on ten faces, ionisation energies were on average 0.4 eV off in HSE06 and 0.8 in r²SCAN, and up to 1.1 and 1.7 too low (MgO), and seven faces' affinities 0.3 and 0.4 eV off on average, and up to 0.9 and 1.2; the surface energy is untested."}, "notes": ["The band edges are the crystal's own, and leave out the face's states in the gap.", "The cut isn't flat, but goes round some atoms.", "The cut breaks 12.6 Hf–O (2.06 to 2.39 Å) and 12.6 Zr–O (2.07 to 2.39 Å) bonds per nm², for the two new faces together.", "The slab is bare and stoichiometric. A learned potential (PET-OMat) chose its cut and starting positions, from which r²SCAN relaxed it, with its middle held. A reconstruction may have been missed.", "The values leave out spin–orbit coupling.", "The remaining notes are on the crystal's structure and ground state.", "The gap in r²SCAN is typically 20 to 30% too narrow, by our tests."], "values": {"surface_energy_J_per_m2": 1.26, "ionisation_energy_eV": 8.28, "electron_affinity_eV": 3.41, "ionisation_energy_hse06_eV": 9.02, "electron_affinity_hse06_eV": 3.04, "gap_at_face_eV": 3.81, "filled_surface_states_above_valence_top_eV": 1.06, "tensile_surface_stress_averaged_over_directions_N_per_m": 4.2, "outer_atoms_move_out_from_slab_middle_A": {"O": 0.11}}, "structure": {"origin_choice": 2, "cell": {"a": 5.076, "c": 10.43}, "sites": [["Hf", "4a", 0, 0.25, 0.125], ["Zr", "4b", 0, 0.25, 0.625], ["O", "16f", 0.2486, -0.0012, 0.7768]], "relaxed_in": "r²SCAN", "starting_structure": "a calculated one from the Materials Project", "slab": {"atoms": 96, "thickness_A": 16.9, "surface_cell": {"a": 7.18, "b": 9.57, "gamma": 68.0}}}, "ground_state": {"method": "r²SCAN", "program": "dft", "energy_above_hull_meV_per_atom": 38, "magnetic_order": "none"}, "notes_on_the_results": {"notes": ["Another cut of this face gives 1.26 J/m²."]}, "run_times": {"this_property": ["The learned potential PET-OMat, first guess at the structure, which DFT may not use (12 atoms): 9 s on 4 vCPUs (AMD EPYC).", "The learned potential PET-OMat, screening and relaxations of candidate slabs, 3 runs (at most 128 atoms): from 65 s (1 face) to 8.2 min (13 faces) on 16 vCPUs (AMD EPYC), summing to 11 min.", "r²SCAN relaxation in a fixed cell, 8 runs (cell with vacuum): from 17 s (24 atoms, 16 k-points, 5 steps) to 61 s (96 atoms, 6 k-points, 8 steps) on 16 vCPUs (AMD EPYC), summing to 5.1 min.", "r²SCAN single point, 8 runs (cell with vacuum): from 11 s (60 atoms, 4 k-points) to 38 s (96 atoms, 9 k-points) on 16 vCPUs (AMD EPYC), summing to 3.0 min.", "r²SCAN single point, 6 runs: from 8 s (12 atoms, 108 k-points) to 33 s (36 atoms, 16 k-points, cell with vacuum) on 4 vCPUs (AMD EPYC), summing to 95 s.", "r²SCAN single point with band energies, 4 runs (cell with vacuum): from 28 s (36 atoms, 16 k-points, bands at 38 k-points) to 91 s (96 atoms, 9 k-points, bands at 17 k-points) on 16 vCPUs (AMD EPYC), summing to 4.3 min.", "r²SCAN single point with band energies (12 atoms, 4×4×4 k-mesh, bands at 1 k-point): 6 s on 4 vCPUs (AMD EPYC).", "HSE06 single point with band energies (12 atoms, 4×4×4 k-mesh, bands at 1 k-point): 11 s on 16 vCPUs (AMD EPYC).", "HSE06 single point, 3 runs (cell with vacuum): from 25 s (24 atoms, 9 k-points) to 82 s (60 atoms, 4 k-points) on 16 vCPUs (AMD EPYC), summing to 3.0 min.", "Together these used 7.2 vCPU-hours.", "These runs were for 4 cuts of its faces together."]}}